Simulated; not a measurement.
{"material": "KTaO₃/KNbO₃ on DyScO₃(001)", "family": "junctions of perovskite oxides", "design": {"substrate": "DyScO3", "face": "001", "first": "KTaO3", "second": "KNbO3"}, "junction": "KTaO₃/KNbO₃ on DyScO₃(001)", "structure": "perovskite", "substrate": "DyScO₃", "face": "(001)", "method": {"program": "dft", "version": "0.2.0 for most permittivities and relaxations of superlattices", "settings": "PAW at 520 eV. Each layer is relaxed in r²SCAN as a strained bulk crystal. Its band edges are those of a dielectric-dependent hybrid, which is PBE0 with its share of exact exchange set once to the inverse of the layer's electronic permittivity in r²SCAN. r²SCAN adds the shifts from a finer k-mesh and from spin–orbit coupling. The potentials at the atoms of an r²SCAN superlattice line up the two layers, whose middles are held while the interfaces relax, and the barriers are the mean of its two interfaces'."}, "check_against_measurements": {"summary": "The barrier for holes was compared with five measured junctions (Schafranek et al., 2011; Treske et al., 2015; Baniecki et al., 2017; Kim et al., 2019; Hoffmann et al., 2026), which are too few for a verdict. Two of the five are photoemission values that their authors think 0.3 and 0.4 eV too small, and two more junctions were left out since laboratories disagree. Its mean error was 0.58 eV in a value, more than the measured values' mean size of 0.34 eV, and 0.43 eV in a change between two junctions, which beats predicting no change (0.73 eV) only through one of the five. Two barriers calculated as 1.1 eV were measured as 0.16 and 0.30 eV, and one calculated as −0.54 eV as 0.15 eV. HSE06, which hadn't been chosen beforehand, did better on the same five, with 0.37 eV in a value and 0.16 eV in a change. The barrier for electrons did worse than predicting no change, with a mean error of 1.2 eV on six junctions, whose values were derived from valence offsets and gaps, or from tunnelling fits that their authors call underestimates (Kim et al., 2017 and 2019; Cho et al., 2021). Alloys and the gaps are unchecked.", "properties": {"barrier for holes": {"bar": "missed, with too few cases, an error in a change of 0.43 eV, against a bar of 0.35 and 0.73 for predicting no change, and an error in a value of 0.58 eV, against a bar of 0.17", "least_change_taken_as_resolved": "0.75 eV"}}, "failed": {"barrier for electrons": "an error in a change of 0.83 eV, against a bar of 0.13 and 0.27 for predicting no change"}}, "warnings": "An alloy is one small ordered cell, the interfaces are undoped, and the atoms don't vibrate. Whether a layer could be grown, or would relax its strain, separate or take another structure, is untested. Each bulk layer keeps a centre of inversion, so a ferroelectric is calculated unpolarised. The superlattice's free planes can polarise. In five junctions with a titanate, barring their moves in the plane changed the r²SCAN line-up by up to 0.05 eV. Relaxed in the DFT code's r²SCAN, eleven alloys' lattice constants lay from 0.1% below to 0.8% above the interpolated ones, so an alloy's strains can be out by that much. Two B cations in equal amounts are in rock-salt order, whose gap may be far from a random alloy's. The layers share an AO plane at one interface and a BO₂ plane at the other, and the barriers are the mean of the two. Those planes leave no charge even where the cations' valences differ, so any electron gas is left out.", "definitions": "The barrier for electrons is the second layer's conduction edge less the first's, and that for holes is the first's valence edge less the second's. Of the four methods, the last is the result, and the only one that the check against measurements speaks of. The substrate only sets the lattice in the plane. Strain is positive under tension, against a lattice that in an alloy is interpolated linearly between calculated ones.", "barriers_from_the_first_layer_into_the_second_eV": {"r²SCAN": {"electrons": -0.643, "holes": -0.034}, "HSE06": {"electrons": -0.715, "holes": -0.031}, "dielectric-dependent hybrid": {"electrons": -0.777, "holes": -0.192}, "that hybrid with spin–orbit coupling": {"electrons": -0.67, "holes": -0.198}}, "calculated_alignment": "straddling (type I)", "layers": [{"material": "KTaO₃", "is_an_ordered_model_of_an_alloy": false, "strains_along_the_cell_vectors_in_the_plane_percent": [-1.35, -1.35], "principal_strains_in_the_plane_percent": [-1.35, -1.35], "strain_along_the_growth_percent": 0.5, "mean_bonds_A": {"Ta–O": 1.98}, "mean_B_O_B_angles_degrees": {"in the plane": 179.9, "across the plane": 180.0}, "electronic_permittivity_r2scan": 4.88, "share_of_exact_exchange": 0.205, "orbitals_of_the_edges_r2scan": {"valence": {"O 2p": 1.0}, "conduction": {"Ta 5d": 1.0}}, "gap_eV": {"r²SCAN": 2.662, "HSE06": 3.62, "dielectric-dependent hybrid": 3.97, "that hybrid with spin–orbit coupling": 3.824}, "structure_before_relaxing_A": {"symbols": ["O", "O", "O", "O", "O", "O", "O", "O", "O", "O", "O", "O", "Ta", "Ta", "Ta", "Ta", "K", "K", "K", "K"], "cell": [[5.567, 0.0, 0.0], [0.0, 5.567, 0.0], [0.0, 0.0, 8.045188]], "positions": [[1.252575, 1.530925, -0.20114], [4.036075, 1.252575, 0.20114], [1.530925, 4.314425, -0.20114], [4.314425, 4.036075, 0.20114], [0.278336, 0.0, 2.011297], [2.505164, 2.7835, 2.011297], [1.252575, 1.530925, 4.223734], [4.036075, 1.252575, 3.821454], [1.530925, 4.314425, 4.223734], [4.314425, 4.036075, 3.821454], [-0.278336, 0.0, 6.033891], [3.061836, 2.7835, 6.033891], [0.0, 0.0, 0.0], [2.7835, 2.7835, 0.0], [0.0, 0.0, 4.022594], [2.7835, 2.7835, 4.022594], [2.7835, 0.0, 2.011297], [0.0, 2.7835, 2.011297], [2.7835, 0.0, 6.033891], [0.0, 2.7835, 6.033891]]}, "structure_after_relaxing_A": {"symbols": ["O", "O", "O", "O", "O", "O", "O", "O", "O", "O", "O", "O", "Ta", "Ta", "Ta", "Ta", "K", "K", "K", "K"], "cell": [[5.567, 0.0, 0.0], [0.0, 5.567, 0.0], [0.0, 0.0, 8.019799]], "positions": [[1.390608, 1.39288, 8.0192], [4.174108, 1.39062, 0.000599], [1.392892, 4.17638, 8.0192], [4.176392, 4.17412, 0.000599], [0.000691, 0.000161, 2.00495], [2.782809, 2.783661, 2.00495], [1.390608, 1.39288, 4.010499], [4.174108, 1.39062, 4.0093], [1.392892, 4.17638, 4.010499], [4.176392, 4.17412, 4.0093], [5.566309, -0.000161, 6.014849], [2.784191, 2.783339, 6.014849], [0.0, -0.0, 0.0], [2.7835, 2.7835, 0.0], [0.0, -0.0, 4.009899], [2.7835, 2.7835, 4.009899], [2.783471, -7e-06, 2.00495], [2.9e-05, 2.783493, 2.00495], [2.783529, 7e-06, 6.014849], [-2.9e-05, 2.783507, 6.014849]]}}, {"material": "KNbO₃", "is_an_ordered_model_of_an_alloy": false, "strains_along_the_cell_vectors_in_the_plane_percent": [-1.5, -1.5], "principal_strains_in_the_plane_percent": [-1.5, -1.5], "strain_along_the_growth_percent": 0.59, "mean_bonds_A": {"Nb–O": 1.982}, "mean_B_O_B_angles_degrees": {"in the plane": 179.9, "across the plane": 179.9}, "electronic_permittivity_r2scan": 5.66, "share_of_exact_exchange": 0.177, "orbitals_of_the_edges_r2scan": {"valence": {"O 2p": 1.0}, "conduction": {"Nb 4d": 1.0}}, "gap_eV": {"r²SCAN": 1.985, "HSE06": 2.874, "dielectric-dependent hybrid": 3.001, "that hybrid with spin–orbit coupling": 2.956}, "structure_before_relaxing_A": {"symbols": ["O", "O", "O", "O", "O", "O", "O", "O", "O", "O", "O", "O", "Nb", "Nb", "Nb", "Nb", "K", "K", "K", "K"], "cell": [[5.567, 0.0, 0.0], [0.0, 5.567, 0.0], [0.0, 0.0, 8.064994]], "positions": [[1.252575, 1.530925, -0.201653], [4.036075, 1.252575, 0.201653], [1.530925, 4.314425, -0.201653], [4.314425, 4.036075, 0.201653], [0.27831, 0.0, 2.016248], [2.50519, 2.7835, 2.016248], [1.252575, 1.530925, 4.23415], [4.036075, 1.252575, 3.830843], [1.530925, 4.314425, 4.23415], [4.314425, 4.036075, 3.830843], [-0.27831, 0.0, 6.048745], [3.06181, 2.7835, 6.048745], [0.0, 0.0, 0.0], [2.7835, 2.7835, 0.0], [0.0, 0.0, 4.032497], [2.7835, 2.7835, 4.032497], [2.7835, 0.0, 2.016248], [0.0, 2.7835, 2.016248], [2.7835, 0.0, 6.048745], [0.0, 2.7835, 6.048745]]}, "structure_after_relaxing_A": {"symbols": ["O", "O", "O", "O", "O", "O", "O", "O", "O", "O", "O", "O", "Nb", "Nb", "Nb", "Nb", "K", "K", "K", "K"], "cell": [[5.567, 0.0, 0.0], [0.0, 5.567, 0.0], [0.0, 0.0, 8.039126]], "positions": [[1.390436, 1.39305, 8.038297], [4.173936, 1.39045, 0.000829], [1.393064, 4.17655, 8.038297], [4.176564, 4.17395, 0.000829], [0.000882, 0.000105, 2.009781], [2.782618, 2.783605, 2.009781], [1.390436, 1.39305, 4.020391], [4.173936, 1.39045, 4.018734], [1.393064, 4.17655, 4.020391], [4.176564, 4.17395, 4.018734], [5.566118, -0.000105, 6.029344], [2.784382, 2.783395, 6.029344], [0.0, -0.0, -0.0], [2.7835, 2.7835, -0.0], [0.0, -0.0, 4.019563], [2.7835, 2.7835, 4.019563], [2.783458, -8e-05, 2.009781], [4.2e-05, 2.78342, 2.009781], [2.783542, 8e-05, 6.029344], [-4.2e-05, 2.78358, 6.029344]]}}], "superlattice": {"thicknesses_A": {"KNbO₃": 22.1, "KTaO₃": 26.1}, "atoms_held": [1, 3, 6, 8, 11, 14, 17, 20, 23, 26, 29, 31, 34, 36, 39, 42, 45, 48, 51, 53, 56, 59, 63, 66, 70, 73, 76, 79, 82, 85, 89, 92, 95, 98, 102, 105, 108, 111, 115, 118], "structure_before_relaxing_A": {"symbols": ["O", "O", "O", "O", "O", "O", "O", "O", "O", "O", "O", "O", "O", "O", "O", "O", "O", "O", "O", "O", "O", "O", "O", "O", "O", "O", "O", "O", "O", "O", "O", "O", "O", "Nb", "Nb", "Nb", "Nb", "Nb", "Nb", "Nb", "Nb", "Nb", "Nb", "Nb", "K", "K", "K", "K", "K", "K", "K", "K", "K", "K", "K", "O", "O", "O", "O", "O", "O", "O", "O", "O", "O", "O", "O", "O", "O", "O", "O", "O", "O", "O", "O", "O", "O", "O", "O", "O", "O", "O", "O", "O", "O", "O", "O", "O", "O", "O", "O", "O", "O", "O", "Ta", "Ta", "Ta", "Ta", "Ta", "Ta", "Ta", "Ta", "Ta", "Ta", "Ta", "Ta", "Ta", "K", "K", "K", "K", "K", "K", "K", "K", "K", "K", "K", "K", "K"], "cell": [[5.567, 0.0, 0.0], [0.0, 5.567, 0.0], [0.0, 0.0, 48.171943]], "positions": [[1.390436, 1.39305, 48.171115], [1.390436, 1.39305, 8.038297], [1.390436, 1.39305, 16.077423], [4.173936, 1.39045, 8.039955], [4.173936, 1.39045, 16.079081], [1.393064, 4.17655, 48.171115], [1.393064, 4.17655, 8.038297], [1.393064, 4.17655, 16.077423], [4.176564, 4.17395, 8.039955], [4.176564, 4.17395, 16.079081], [0.000882, 0.000105, 2.009781], [0.000882, 0.000105, 10.048907], [0.000882, 0.000105, 18.088033], [2.782618, 2.783605, 2.009781], [2.782618, 2.783605, 10.048907], [2.782618, 2.783605, 18.088033], [1.390436, 1.39305, 4.020391], [1.390436, 1.39305, 12.059517], [1.390436, 1.39305, 20.098643], [4.173936, 1.39045, 4.018734], [4.173936, 1.39045, 12.05786], [4.173936, 1.39045, 20.096986], [1.393064, 4.17655, 4.020391], [1.393064, 4.17655, 12.059517], [1.393064, 4.17655, 20.098643], [4.176564, 4.17395, 4.018734], [4.176564, 4.17395, 12.05786], [4.176564, 4.17395, 20.096986], [5.566118, 5.566895, 6.029344], [5.566118, 5.566895, 14.06847], [2.784382, 2.783395, 6.029344], [2.784382, 2.783395, 14.06847], [2.784382, 2.783395, 22.107596], [0.0, 0.0, 0.0], [0.0, 0.0, 8.039126], [0.0, 0.0, 16.078252], [2.7835, 2.7835, 8.039126], [2.7835, 2.7835, 16.078252], [0.0, 0.0, 4.019563], [0.0, 0.0, 12.058689], [0.0, 0.0, 20.097815], [2.7835, 2.7835, 4.019563], [2.7835, 2.7835, 12.058689], [2.7835, 2.7835, 20.097815], [2.783458, 5.56692, 2.009781], [2.783458, 5.56692, 10.048907], [2.783458, 5.56692, 18.088033], [4.2e-05, 2.78342, 2.009781], [4.2e-05, 2.78342, 10.048907], [4.2e-05, 2.78342, 18.088033], [2.783542, 8e-05, 6.029344], [2.783542, 8e-05, 14.06847], [5.566958, 2.78358, 6.029344], [5.566958, 2.78358, 14.06847], [5.566958, 2.78358, 22.107596], [1.390608, 1.39288, 24.111947], [1.390608, 1.39288, 32.131746], [1.390608, 1.39288, 40.151545], [4.174108, 1.39062, 24.113145], [4.174108, 1.39062, 32.132944], [4.174108, 1.39062, 40.152743], [4.174108, 1.39062, 0.000599], [1.392892, 4.17638, 24.111947], [1.392892, 4.17638, 32.131746], [1.392892, 4.17638, 40.151545], [4.176392, 4.17412, 24.113145], [4.176392, 4.17412, 32.132944], [4.176392, 4.17412, 40.152743], [4.176392, 4.17412, 0.000599], [0.000691, 0.000161, 26.117496], [0.000691, 0.000161, 34.137295], [0.000691, 0.000161, 42.157094], [2.782809, 2.783661, 26.117496], [2.782809, 2.783661, 34.137295], [2.782809, 2.783661, 42.157094], [1.390608, 1.39288, 28.123045], [1.390608, 1.39288, 36.142844], [1.390608, 1.39288, 44.162643], [4.174108, 1.39062, 28.121846], [4.174108, 1.39062, 36.141645], [4.174108, 1.39062, 44.161444], [1.392892, 4.17638, 28.123045], [1.392892, 4.17638, 36.142844], [1.392892, 4.17638, 44.162643], [4.176392, 4.17412, 28.121846], [4.176392, 4.17412, 36.141645], [4.176392, 4.17412, 44.161444], [5.566309, 5.566839, 22.107596], [5.566309, 5.566839, 30.127395], [5.566309, 5.566839, 38.147194], [5.566309, 5.566839, 46.166993], [2.784191, 2.783339, 30.127395], [2.784191, 2.783339, 38.147194], [2.784191, 2.783339, 46.166993], [0.0, 0.0, 24.112546], [0.0, 0.0, 32.132345], [0.0, 0.0, 40.152144], [2.7835, 2.7835, 24.112546], [2.7835, 2.7835, 32.132345], [2.7835, 2.7835, 40.152144], [2.7835, 2.7835, 0.0], [0.0, 0.0, 28.122445], [0.0, 0.0, 36.142244], [0.0, 0.0, 44.162043], [2.7835, 2.7835, 28.122445], [2.7835, 2.7835, 36.142244], [2.7835, 2.7835, 44.162043], [2.783471, 5.566993, 26.117496], [2.783471, 5.566993, 34.137295], [2.783471, 5.566993, 42.157094], [2.9e-05, 2.783493, 26.117496], [2.9e-05, 2.783493, 34.137295], [2.9e-05, 2.783493, 42.157094], [2.783529, 7e-06, 22.107596], [2.783529, 7e-06, 30.127395], [2.783529, 7e-06, 38.147194], [2.783529, 7e-06, 46.166993], [5.566971, 2.783507, 30.127395], [5.566971, 2.783507, 38.147194], [5.566971, 2.783507, 46.166993]]}, "structure_after_relaxing_A": {"symbols": ["O", "O", "O", "O", "O", "O", "O", "O", "O", "O", "O", "O", "O", "O", "O", "O", "O", "O", "O", "O", "O", "O", "O", "O", "O", "O", "O", "O", "O", "O", "O", "O", "O", "Nb", "Nb", "Nb", "Nb", "Nb", "Nb", "Nb", "Nb", "Nb", "Nb", "Nb", "K", "K", "K", "K", "K", "K", "K", "K", "K", "K", "K", "O", "O", "O", "O", "O", "O", "O", "O", "O", "O", "O", "O", "O", "O", "O", "O", "O", "O", "O", "O", "O", "O", "O", "O", "O", "O", "O", "O", "O", "O", "O", "O", "O", "O", "O", "O", "O", "O", "O", "Ta", "Ta", "Ta", "Ta", "Ta", "Ta", "Ta", "Ta", "Ta", "Ta", "Ta", "Ta", "Ta", "K", "K", "K", "K", "K", "K", "K", "K", "K", "K", "K", "K", "K"], "cell": [[5.567, 0.0, 0.0], [0.0, 5.567, 0.0], [0.0, 0.0, 48.171943]], "positions": [[1.391345, 1.39294, 48.17386], [1.390436, 1.39305, 8.038297], [1.391019, 1.392292, 16.077514], [4.173936, 1.39045, 8.039955], [4.174547, 1.39087, 16.078355], [1.39285, 4.17573, 48.173843], [1.393064, 4.17655, 8.038297], [1.392494, 4.175803, 16.077512], [4.176564, 4.17395, 8.039955], [4.17597, 4.174354, 16.078357], [0.000451, 2.9e-05, 2.010819], [0.000882, 0.000105, 10.048907], [0.000531, -0.0003, 18.088415], [2.782928, 2.783541, 2.006892], [2.782618, 2.783605, 10.048907], [2.782902, 2.783199, 18.088416], [1.39104, 1.392555, 4.021215], [1.390436, 1.39305, 12.059517], [1.390937, 1.392181, 20.096548], [4.174375, 1.391138, 4.02052], [4.173936, 1.39045, 12.05786], [4.174439, 1.390755, 20.095959], [1.392488, 4.175881, 4.021222], [1.393064, 4.17655, 12.059517], [1.392369, 4.175669, 20.09654], [4.175794, 4.174458, 4.020518], [4.176564, 4.17395, 12.05786], [4.175875, 4.174259, 20.095952], [5.566223, 5.566997, 6.029876], [5.566118, 5.566895, 14.06847], [2.784138, 2.783494, 6.028517], [2.784382, 2.783395, 14.06847], [2.783862, 2.783283, 22.108704], [7e-06, 7.3e-05, 0.001297], [0.0, 0.0, 8.039126], [-2e-06, -0.000183, 16.078203], [2.7835, 2.7835, 8.039126], [2.783504, 2.783317, 16.078204], [-8.3e-05, 1e-06, 4.020078], [0.0, 0.0, 12.058689], [-8.5e-05, -0.000281, 20.098075], [2.783427, 2.783501, 4.018103], [2.7835, 2.7835, 12.058689], [2.783396, 2.783218, 20.098074], [2.783511, 5.566963, 2.013521], [2.783458, 5.56692, 10.048907], [2.78354, 5.566679, 18.08712], [-9.2e-05, 2.783461, 2.013524], [4.2e-05, 2.78342, 10.048907], [-0.000117, 2.783179, 18.08712], [2.783415, 7.2e-05, 6.029823], [2.783542, 8e-05, 14.06847], [5.566986, 2.783572, 6.029822], [5.566958, 2.78358, 14.06847], [5.566951, 2.783347, 22.101613], [1.391027, 1.392256, 24.111193], [1.390608, 1.39288, 32.131746], [1.391113, 1.392456, 40.151975], [4.174508, 1.390854, 24.111829], [4.174108, 1.39062, 32.132944], [4.174587, 1.391109, 40.152681], [4.174188, 1.3915, 0.002527], [1.392417, 4.175748, 24.111209], [1.392892, 4.17638, 32.131746], [1.392521, 4.175882, 40.151976], [4.175927, 4.174367, 24.111827], [4.176392, 4.17412, 32.132944], [4.175901, 4.174533, 40.152687], [4.175599, 4.174279, 0.00251], [0.000496, -0.000122, 26.118085], [0.000691, 0.000161, 34.137295], [0.000543, -9e-06, 42.155893], [2.783115, 2.783376, 26.118079], [2.782809, 2.783661, 34.137295], [2.783111, 2.783486, 42.157645], [1.391096, 1.39245, 28.122703], [1.390608, 1.39288, 36.142844], [1.391201, 1.392568, 44.163243], [4.174618, 1.391041, 28.122085], [4.174108, 1.39062, 36.141645], [4.174545, 1.391145, 44.162642], [1.392541, 4.175955, 28.122692], [1.392892, 4.17638, 36.142844], [1.392612, 4.175919, 44.163239], [4.176021, 4.174536, 28.122102], [4.176392, 4.17412, 36.141645], [4.175986, 4.174509, 44.162649], [5.566436, 5.56676, 22.108706], [5.566469, 5.567055, 30.127635], [5.566309, 5.566839, 38.147194], [5.566598, 5.567074, 46.164178], [2.784068, 2.783553, 30.127637], [2.784191, 2.783339, 38.147194], [2.784001, 2.783559, 46.168088], [-3.6e-05, -0.000188, 24.112984], [0.0, 0.0, 32.132345], [2.4e-05, -2.9e-05, 40.151581], [2.783479, 2.783312, 24.112981], [2.7835, 2.7835, 32.132345], [2.783532, 2.783471, 40.152219], [2.783482, 2.783575, 0.001112], [6.3e-05, -1.5e-05, 28.122636], [0.0, 0.0, 36.142244], [9e-05, 4.3e-05, 44.160306], [2.783568, 2.783485, 28.122636], [2.7835, 2.7835, 36.142244], [2.783591, 2.783544, 44.162635], [2.783571, 5.566843, 26.116825], [2.783471, 5.566993, 34.137295], [2.783605, 5.566955, 42.157491], [0.0, 2.783343, 26.116823], [2.9e-05, 2.783493, 34.137295], [3.5e-05, 2.783456, 42.157492], [2.783336, -0.000201, 22.101609], [2.783508, 6.2e-05, 30.127282], [2.783529, 7e-06, 38.147194], [2.783471, 9.1e-05, 46.170793], [5.567033, 2.783563, 30.127282], [5.566971, 2.783507, 38.147194], [5.567096, 2.783591, 46.17079]]}}, "run_times": ["r²SCAN relaxation of a strained layer in the DFT code, 4 runs (20 atoms): 15 to 63 s each on 16 vCPUs (AMD EPYC, Intel Xeon).", "r²SCAN bands and permittivity of a strained layer in the DFT code, 2 runs (20 atoms): 91 to 97 s each on 16 vCPUs (AMD EPYC, Intel Xeon).", "r²SCAN, HSE06, dielectric-dependent hybrid and spin–orbit levels of a strained layer in the DFT code, 2 runs (20 atoms): 88 to 114 s each on 16 vCPUs (AMD EPYC).", "r²SCAN relaxation of the superlattice (120 atoms): 179 s on 16 vCPUs (AMD EPYC)."]}